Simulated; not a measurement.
{"formula": "HfTiSi2", "space_group": "Pmc2_1", "property": "relaxed structure and formation energy", "method": {"name": "r²SCAN", "program": "dft", "known_error": "On alloys and other crystals with few anions or none in our tests, it missed measured formation enthalpies by 0.05 eV per atom and volumes by 1.5% on average. Its competing phases and elements may have used any of our builds. Put on one zero, their energies agreed within 0.13 meV per atom in nine of ten, but about one magnetic run in fifty ended in another state."}, "notes": ["A learned potential took the relaxation's first steps, and DFT finished it. No distortion of lower symmetry was looked for, except any that an order of spins or orbitals brings, so the crystal may be unstable against one.", "The values with spin–orbit coupling rest on a further run, with no atom moved. All the others leave it out.", "The hull is built from a list of measured and predicted phases of these elements, in the same method. Most of those were relaxed by a learned potential and then loosely by DFT, which in a few left the potential's cell as it was.", "In our tests the cohesive energies of 22 transition metals missed by 0.4 eV per atom on average, and a compound carries its elements' errors in proportion.", "The states at the Fermi level are averaged over about 0.1 eV.", "A label such as Si1 counts that element's sites, in the structure's order.", "The formation energy is relative to hcp Hf, ω-Ti (lower in r²SCAN than its usual form) and diamond Si.", "The TiSi₂ in the mixture lies 23 meV per atom below its usual form, which is in space group Fddd (COD 1532210)."], "values": {"formation_energy_eV_per_atom": -0.801, "energy_above_hull_meV_per_atom": 29, "cohesive_energy_eV_per_atom": 5.9, "band_gap_eV": 0.0, "states_at_fermi_level_per_eV_per_atom": 0.22, "unenhanced_sommerfeld_coefficient_mJ_per_K2_per_mol_of_atoms": 0.53, "density_g_per_cm3": 7.37, "volume_Å3_per_atom": 15.92, "magnetic_order": "none", "formation_energy_with_spin_orbit_eV_per_atom": -0.802, "band_gap_with_spin_orbit_eV": 0.0, "states_at_fermi_level_with_spin_orbit_per_eV_per_atom": 0.22, "dimensions_of_bonding": 3, "is_polar": true, "nearest_neighbours_Å": {"Si–Si": 2.42, "Hf–Si": 2.62, "Ti–Si": 2.64}, "neighbours": {"Hf": "7 Si at 2.62 to 2.85 Å, 6 Ti (2 at 3.27, 2 at 3.30 and 2 at 3.33 Å) and 2 Hf at 3.58 Å", "Ti": "7 Si at 2.64 to 2.80 Å and 6 Hf (2 at 3.27, 2 at 3.30 and 2 at 3.33 Å)", "Si1": "2 Si at 2.42 Å, 3 Hf (1 at 2.62, 1 at 2.79 and 1 at 2.85 Å) and 4 Ti at 2.64 Å", "Si2": "2 Si at 2.42 Å, 4 Hf at 2.65 Å and 3 Ti (1 at 2.66, 1 at 2.77 and 1 at 2.80 Å)"}, "shortest_distances_of_other_pairs_Å": {"Ti–Ti": 3.6}, "lowest_mixture_of_other_formulas": [{"formula": "Hf2Ti3Si4", "space_group": "P2_1/c", "share_of_atoms": 0.562, "formation_energy_eV_per_atom": -0.911, "structure_is_from": "Alexandria"}, {"formula": "HfSi", "space_group": "Pnma", "share_of_atoms": 0.25, "formation_energy_eV_per_atom": -0.857, "structure_is_from": "the Materials Project"}, {"formula": "TiSi2", "space_group": "Cmcm", "share_of_atoms": 0.188, "formation_energy_eV_per_atom": -0.547, "structure_is_from": "the Materials Project"}], "energy_above_that_mixture_meV_per_atom": 29}, "structure": {"cell": {"a": 3.703, "b": 5.122, "c": 6.718}, "sites": [["Hf", "2a", 0, 0.1218, 0], ["Ti", "2b", 0.5, 0.3747, 0.3514], ["Si", "2a", 0, 0.3958, 0.6314], ["Si", "2b", 0.5, 0.1144, 0.7179]], "relaxed_in": "r²SCAN", "before_relaxation": {"source": "a calculated one from the Alexandria database", "space_group": "Pmc2_1", "cell": {"a": 3.708, "b": 5.147, "c": 6.754}, "sites": [["Hf", "2a", 0, 0.1221, 0], ["Ti", "2b", 0.5, 0.3742, 0.3503], ["Si", "2a", 0, 0.3963, 0.6305], ["Si", "2b", 0.5, 0.113, 0.7182]]}}, "notes_on_the_results": {"notes": ["Another structure of this formula, one from OQMD in space group Pmn2_1, lies 17 meV per atom below the crystal. That structure has a formation energy of −0.818 eV per atom and 15.9 Å³ per atom, and is listed with 8 atoms in its primitive cell. On its own mesh of k-points, that structure's gap is zero in r²SCAN.", "No lower state came from starting with parallel spins.", "It has no gap, as the valence and conduction bands overlap, by at least 0.49 eV.", "With spin–orbit coupling it has no gap, as the valence and conduction bands overlap by at least 0.50 eV. Without it there is none, as they overlap by at least 0.49 eV. The two overlaps come from different k-points, so a change in them needn't all be the coupling's."]}, "run_times": {"relaxation_and_ground_state": ["The learned potential PET-MAD, first guess at the structure, which DFT may not use (8 atoms): 11 s on 4 vCPUs (AMD EPYC).", "r²SCAN single point, 5 runs (8 atoms): from 9 s (240 k-points, light settings) to 20 s (700 k-points) on 4 vCPUs (AMD EPYC), summing to 76 s.", "r²SCAN relaxation, 2 runs (8 atoms): 10 s (700 k-points, 3 steps) and 18 s (280 k-points, 6 steps) on 16 vCPUs.", "r²SCAN single point with band energies, 2 runs (8 atoms, 360 k-points): 7 s (bands at 290 k-points) and 20 s (bands at 933 k-points) on 16 vCPUs (AMD EPYC).", "r²SCAN single point with band energies, 2 runs (8 atoms, 360 k-points): 13 s (bands at 25 k-points) and 40 s (bands at 32 k-points) on 4 vCPUs.", "r²SCAN single point with density of states (8 atoms, 192 k-points, 1,536-point k-mesh for the density of states): 9 s on 16 vCPUs (AMD EPYC).", "r²SCAN+SOC single point with density of states (8 atoms, 192 k-points, 1,536-point k-mesh for the density of states): 68 s on 16 vCPUs (Intel Xeon).", "r²SCAN+SOC single point with band energies (8 atoms, 192 k-points, bands at 16 k-points): 11 s on 16 vCPUs (AMD EPYC).", "Together these used 47 vCPU-minutes."]}}